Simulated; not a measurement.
{"formula": "Ni2Rh4Zn", "space_group": "C2/m", "property": "relaxed structure and formation energy", "method": {"name": "r²SCAN", "program": "dft", "known_error": "On magnetic metals in our tests, it missed measured formation enthalpies by 0.08 eV per atom and volumes by 2% on average. Its competing phases and elements may have used any of our builds. Put on one zero, their energies agreed within 0.13 meV per atom in nine of ten, but about one magnetic run in fifty ended in another state."}, "notes": ["A learned potential took the relaxation's first steps, and DFT finished it. No distortion of lower symmetry was looked for, except any that an order of spins or orbitals brings, so the crystal may be unstable against one.", "The hull is built from a list of measured and predicted phases of these elements, in the same method. Most of those were relaxed by a learned potential and then loosely by DFT, which in a few left the potential's cell as it was.", "In our tests the cohesive energies of 22 transition metals missed by 0.4 eV per atom on average, and a compound carries its elements' errors in proportion.", "The states at the Fermi level are averaged over about 0.1 eV.", "A label such as Rh1 counts that element's sites, in the structure's order.", "The formation energy is relative to ferromagnetic fcc Ni, fcc Rh and hcp Zn.", "Our list of phases has no other structure of this formula, so none was compared.", "r²SCAN can give a metal moments that are too large, or that the real one lacks, and can choose the wrong order."], "caution": "Some of these results are doubtful; see the notes after them.", "structure": {"cell": {"a": 8.377, "b": 3.684, "c": 5.896, "beta": 97.01}, "sites": [["Ni", "4i", 0.1426, 0, 0.4329], ["Rh", "4i", 0.2868, 0, 0.8479], ["Rh", "4i", 0.4262, 0, 0.2935], ["Zn", "2a", 0, 0, 0]], "relaxed_in": "r²SCAN", "before_relaxation": {"source": "a calculated one from the Alexandria database", "space_group": "C2/m", "cell": {"a": 8.463, "b": 3.726, "c": 5.937, "beta": 96.8}, "sites": [["Ni", "4i", 0.1419, 0, 0.4279], ["Rh", "4i", 0.2852, 0, 0.8454], ["Rh", "4i", 0.4268, 0, 0.2914], ["Zn", "2a", 0, 0, 0]]}}, "values": {"formation_energy_eV_per_atom": -0.069, "energy_above_hull_meV_per_atom": 56, "cohesive_energy_eV_per_atom": 4.72, "band_gap_eV": 0.0, "states_at_fermi_level_per_eV_per_atom": 0.97, "unenhanced_sommerfeld_coefficient_mJ_per_K2_per_mol_of_atoms": 2.29, "density_g_per_cm3": 10.93, "volume_Å3_per_atom": 12.9, "magnetic_order": "ferromagnetic", "kind_of_order_is_decided_in_this_method": false, "net_moment_μB_per_formula_unit": 3.66, "dimensions_of_bonding": 3, "is_polar": false, "nearest_neighbours_Å": {"Ni–Rh": 2.56, "Rh–Zn": 2.64}, "neighbours": {"Ni": "8 Rh at 2.56 to 2.64 Å, 3 Ni (1 at 2.61 and 2 at 2.63 Å) and 1 Zn at 2.68 Å [cuboctahedron]", "Rh1": "3 Ni at 2.59 Å, 6 Rh at 2.63 to 2.74 Å and 3 Zn (2 at 2.64 and 1 at 2.67 Å) [cuboctahedron]", "Rh2": "5 Ni (2 at 2.56, 1 at 2.61 and 2 at 2.64 Å), 5 Rh at 2.59 to 2.74 Å and 2 Zn at 2.65 Å [cuboctahedron]", "Zn": "10 Rh (4 at 2.64, 4 at 2.65 and 2 at 2.67 Å) and 2 Ni at 2.68 Å [cuboctahedron]"}, "shortest_distances_of_other_pairs_Å": {"Zn–Zn": 3.68}, "lowest_mixture_of_other_formulas": [{"formula": "Ni4Rh", "space_group": "I4/m", "share_of_atoms": 0.357, "formation_energy_eV_per_atom": -0.002, "structure_is_from": "Alexandria"}, {"formula": "Rh", "share_of_atoms": 0.357}, {"formula": "RhZn", "space_group": "Pm-3m", "share_of_atoms": 0.286, "formation_energy_eV_per_atom": -0.436, "structure_is_from": "the Materials Project"}], "energy_above_that_mixture_meV_per_atom": 56}, "notes_on_the_results": {"notes": ["The magnetic order is undecided, since the lowest states are too close to rank with confidence."]}, "run_times": {"relaxation_and_ground_state": ["The learned potential PET-OMat, first guess at the structure, which DFT may not use (7 atoms): 9 s on 4 vCPUs (AMD EPYC).", "r²SCAN single point, 3 runs (7 atoms): from 11 s (96 k-points, spin-polarised) to 25 s (484 k-points, spin-polarised, light settings) on 4 vCPUs (AMD EPYC), summing to 50 s.", "r²SCAN single point, 38 runs (spin-polarised): from 9 s (14 atoms, 288 k-points, light settings) to 1.8 min (28 atoms, 320 k-points) on 16 vCPUs (AMD EPYC), summing to 13 min.", "r²SCAN relaxation, 3 runs (spin-polarised, 5 steps): from 17 s (7 atoms, 400 k-points) to 62 s (28 atoms, 120 k-points) on 16 vCPUs (AMD EPYC), summing to 1.7 min.", "r²SCAN single point with band energies (7 atoms, 1,280 k-points, bands at 642 k-points, spin-polarised): 40 s on 16 vCPUs (AMD EPYC).", "Together these used 4.1 vCPU-hours."]}}